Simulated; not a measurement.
{"formula": "Pr2Mn3Cu9P7", "space_group": "P-6", "property": "magnetic moments under pressure", "method": {"name": "r²SCAN, from cells of slightly less and more volume with the shape and atoms relaxed, at 0 K", "program": "our DFT code", "known_error": "In our tests of r²SCAN on three strongly magnetic metals, the net moment's fall with pressure was within 12% of the measured one in two of them, but three times too small in YFe₂, and in 29 crystals whose d ln m/d ln V was 1 or more, another meta-GGA found no magnetic order in half, and typically differed by a factor of two in the rest; none of those tests used our PAW files with 4f in the core."}, "notes": ["The remaining notes are on the crystal's structure and ground state.", "Pr is calculated as trivalent, with its 4f electrons held in the core, so their moment and levels are left out. Its PAW file is pslibrary's, regenerated with an added f projector that was set by agreement with VASP.", "r²SCAN can give a metal moments that are too large, or that the real one lacks, and can choose the wrong order."], "caution": "The crystal's structure or ground state is in some doubt; see the notes after the results.", "structure": {"cell": {"a": 9.583, "c": 3.861}, "sites": [["Pr", "1a", 0, 0, 0], ["Pr", "1d", "1/3", "2/3", 0.5], ["Mn", "3j", 0.4486, 0.2106, 0], ["Cu", "3j", 0.0925, 0.7155, 0], ["Cu", "3k", 0.0392, 0.2828, 0.5], ["Cu", "3k", 0.5061, 0.4528, 0.5], ["P", "1f", "2/3", "1/3", 0.5], ["P", "3j", 0.0763, 0.4497, 0], ["P", "3k", 0.252, 0.2159, 0.5]], "relaxed_in": "r²SCAN", "starting_structure": "a measured one from the Crystallography Open Database"}, "values": {"log_moment_slope_with_log_volume": 0.42, "hydrostatic_bulk_modulus_GPa": 115}, "ground_state": {"method": "r²SCAN", "program": "our DFT code", "energy_above_hull_meV_per_atom": 0, "magnetic_order_without_4f_moments": "ferrimagnetic", "kind_of_order_is_decided_in_this_method": false}, "notes_on_the_results": {"notes": ["With 2% less and more volume (steps of 0.02 in ln V), and the shape and atoms relaxed, in the same magnetic order, the pressure changes by +2.39 and −2.19 GPa, which is a bulk modulus of 115 GPa. Each 1% of volume changes a by 0.34% and c by 0.31%.", "The integral of the spin density's size, which is 0.66 μB per atom, changes by −0.88% when squeezed and by +0.81% when stretched, so d ln m/d ln V is 0.42. The net moment changes by −0.033 and +0.030 μB per formula unit.", "The remaining notes are on the crystal's structure and ground state.", "The magnetic order is undecided, since the lowest states are too close to rank with confidence.", "A non-collinear magnetic order, of which none was calculated, is likely to be lower.", "In its magnetic order, a distortion shifts atoms by up to 0.03 Å, which is averaged out in the structure that is given."]}, "run_times": {"this_property": ["Our DFT code, r²SCAN relaxation in a fixed cell, 7 runs (21 atoms, 294 k-points, spin-polarised): from 3.4 min (2 steps) to 17 min (4 steps) on 16 vCPUs (Intel Xeon), summing to 44 min."]}}